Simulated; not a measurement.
{"formula": "Co4InAs3", "space_group": "Imm2", "property": "altermagnetism and spin splitting", "method": {"name": "r²SCAN", "program": "dft", "known_error": "Its classing of a given order agreed with a second analysis for all 137 antiferromagnets in our tests, so it is as sure as the calculated order and structure."}, "notes": ["The remaining notes are on the crystal's structure and ground state.", "r²SCAN puts the magnetic metals Cr, Fe and Co too low in energy beside many of their compounds, so one that has been made can seem unstable, most of all where that element is among its competing phases.", "r²SCAN can give a metal moments that are too large, or that the real one lacks, and can choose the wrong order."], "structure": {"cell": {"a": 3.466, "b": 10.774, "c": 6.009}, "sites": [["Co", "4d", 0, 0.1282, 0], ["Co", "4d", 0, 0.3565, 0.1047], ["In", "2a", 0, 0, 0.387], ["As", "2b", 0, 0.5, 0.3787], ["As", "4d", 0, 0.2823, 0.727]], "relaxed_in": "r²SCAN", "starting_structure": "a calculated one, made by putting other elements into a structure from the Materials Project or the Crystallography Open Database and relaxing it with the learned potential PET-OMat"}, "values": {"is_altermagnet": false, "largest_spin_moment_within_a_sphere_μB": 0.66, "best_other_order_less_best_altermagnet_meV_per_magnetic_atom": -19}, "ground_state": {"method": "r²SCAN", "program": "dft", "energy_above_hull_meV_per_atom": 74, "magnetic_order": "antiferromagnetic"}, "notes_on_the_results": {"notes": ["In the calculated order, spins are parallel out to 3.47 Å, and opposed in all of the Co2–Co2 pairs at 4.16 Å and in none at 4.64 Å. That leaves out the Co atoms with smaller moments. An element's sites are numbered as they come in the structure. The real crystal's pattern can be another.", "It isn't an altermagnet, since a translation takes one spin's atoms to the other's, which makes the two spins' bands the same at every k-point. Of the orders that were searched, the best altermagnet lies 19 meV per magnetic atom higher. That compares the best order of each sort on the structure and k-points of the search's rougher runs, and so leaves out what each gains by relaxing."]}}